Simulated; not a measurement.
{"formula": "LaPd2ZnAl", "space_group": "P4/nmm", "property": "orbital make-up of the electronic states", "method": {"name": "r²SCAN, with Löwdin's projections of the states", "program": "our DFT code", "known_error": "In our tests on 61 crystals, our DFT code and VASP agreed within 0.05 eV on a centre and 1 point on a share nine times in ten, but another choice of orbitals often changes a share by 10 to 60% of itself, and typically moves a centre by 0.1 eV, or by 0.3 for an early metal's d and 0.7 for a metal's p."}, "notes": ["Our DFT code projects the states on free atoms' orbitals, made orthogonal by Löwdin's method, and our own script averages over energy, so counts and shares are approximate.", "A shell's centre is the mean energy of the middle 80% of its filled states, over all its element's atoms, and its marks are the means around their 10% and 90% points. Its count includes its share of the bonds, so a formally empty shell has one too.", "In our tests against measurement (in arXiv:1505.05245 and arXiv:2007.11150), r²SCAN put the d states of Zn and Cd 1.6 to 3.2 eV too high.", "Energies are from the Fermi level, and states are counted down to −12 eV, or −17 for La 5d, Zn 3d and Al 3p. A shell may have gaps between its marks, so its centre is a mean and needn't be a level. Weight in a distant band can pull a mark far out, and the centre too.", "Densities of states are of both spins, and are converged to about 5%, except beside narrow peaks and in dips. Those at the Fermi level are averaged over about 0.1 eV, so beside a steep edge they take in its tail.", "The rest of the states lies in shells that aren't named, such as most elements' outer s, or in no orbital, as between the atoms. Most metals' empty p shells aren't projected on, so their neighbours' counts and shares take in part of that weight.", "The d shell of La is wide enough to take in part of the neighbours' states, so its weight in the filled states and at the Fermi level can be too high.", "The f shell of La is empty in the free atom, so its count is mixed in from other states, and its weight in the filled states and at the Fermi level depends much on the projection."], "values": {"filled_shells": {"La 5d": {"electrons_per_atom": 2.2, "centre_eV": -2.43, "lower_mark_eV": -5.9, "upper_mark_eV": -0.2}, "La 4f": {"electrons_per_atom": 0.2, "centre_eV": -1.98, "lower_mark_eV": -4.7, "upper_mark_eV": -0.2}, "Pd 4d": {"electrons_per_atom": 9.4, "centre_eV": -3.52, "lower_mark_eV": -4.9, "upper_mark_eV": -2.5}, "Zn 3d": {"electrons_per_atom": 10.0, "centre_eV": -7.41, "lower_mark_eV": -7.6, "upper_mark_eV": -7.1}, "Al 3p": {"electrons_per_atom": 2.1, "centre_eV": -2.66, "lower_mark_eV": -5.0, "upper_mark_eV": -0.4}}, "states_at_the_fermi_level_per_eV_per_atom": 0.57, "mean_states_per_eV_per_atom_in_ranges_from_the_fermi_level": {"−1.5 to 0 eV": 0.41, "−0.3 to 0 eV": 0.56, "0 to 0.3 eV": 0.74, "0 to 1.5 eV": 0.61}, "shares_at_the_fermi_level_percent": {"La 5d": 37, "Al 3p": 20, "Pd 4d": 13, "La 4f": 4, "the rest": 25}, "states_at_the_fermi_level_per_eV_per_atom_of_its_element": {"La 5d": 1.06, "La 4f": 0.1, "Pd 4d": 0.19, "Zn 3d": 0.007, "Al 3p": 0.58}}, "structure": {"origin_choice": 2, "cell": {"a": 4.404, "c": 10.096}, "sites": [["La", "2c", 0.25, 0.25, 0.2515], ["Pd", "2a", 0.75, 0.25, 0], ["Pd", "2c", 0.25, 0.25, 0.6327], ["Zn", "2b", 0.75, 0.25, 0.5], ["Al", "2c", 0.25, 0.25, 0.8814]], "relaxed_in": "r²SCAN", "starting_structure": "a calculated one, made by putting other elements into a structure from the Materials Project or the Crystallography Open Database and relaxing it with the learned potential PET-OMat"}, "ground_state": {"method": "r²SCAN", "program": "our DFT code", "energy_above_hull_meV_per_atom": 12, "magnetic_order": "none"}, "notes_on_the_results": {"notes": ["Within 1.5 eV of the Fermi level the density of states, per eV and atom and averaged over about 0.1 eV, is highest (0.85) at +0.30 eV. It stays above half of that from −0.72 to +1.38 eV. Within 1.5 eV of the Fermi level it is lowest (0.26) at −1.40 eV."]}, "run_times": {"this_property": ["Our DFT code, r²SCAN single point with density of states (10 atoms, 256 k-points, 1,575-point k-mesh for the density of states): 22 s on 16 vCPUs (AMD EPYC)."]}}